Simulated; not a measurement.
{"formula": "K3PaPu2Se6", "space_group": "C2/m", "property": "electric field gradients and quadrupole couplings", "method": {"name": "r²SCAN+rVV10", "program": "dft", "known_error": "In our tests on 74 crystals, none a known magnet or with a U, 83 quadrupole couplings lay typically 10% from the measured ones, but small ones can be far off, and in four salts with nearly degenerate d orbitals Fe's Mössbauer splittings were mostly 1.6 to 3 times too large."}, "notes": ["The gradients are for atoms at rest. Vzz is the tensor's principal value of largest size. A coupling is the size of eQVzz/h, for the isotope's tabulated quadrupole moment Q (Stone, IAEA, INDC(NDS)-0833, 2021). A site's number counts its element's sites in the structure's order.", "Spin–orbit coupling is left out, which can move the gradients at and beside Pa and Pu. In our tests it moved some heavy elements' by next to nothing, and Bi's in Bi₂Se₃ by over half.", "The gradients are those of the magnetic state, whose order, uneven filling of the orbitals or slight distortion can give a site a gradient or an asymmetry that the structure's symmetry forbids. Where it makes a site's atoms differ, the largest is given. An NQR line leaves out the hyperfine field of that order, which would split it.", "The remaining notes are on the crystal's structure and ground state.", "Few compounds of Pa have been made, so a missing competing phase is likelier than usual.", "A partly filled 5f shell has several states in r²SCAN, and a calculation can end in one that is up to 0.1 eV per atom above the lowest, with another gap and another ranking of the magnetic orders.", "The ground state's moments on protactinium and plutonium are the spins alone, without the orbital moments that spin–orbit coupling brings. The real moments on protactinium and plutonium, and their order, may be quite different, or they may vanish.", "r²SCAN+rVV10 can give a metal moments that are too large, or that the real one lacks, and can choose the wrong order."], "caution": "Some of these results are doubtful; see the notes after them.", "structure": {"cell": {"a": 7.42, "b": 12.927, "c": 7.935, "beta": 108.32}, "sites": [["K", "2a", 0, 0, 0], ["K", "4g", 0, 0.331, 0], ["Pa", "2d", 0, 0.5, 0.5], ["Pu", "4h", 0, 0.1664, 0.5], ["Se", "4i", 0.245, 0, 0.7113], ["Se", "8j", 0.2325, 0.3378, 0.7118]], "relaxed_in": "r²SCAN+rVV10", "starting_structure": "a calculated one from the Alexandria database"}, "values": {"sites": {"K1": {"Vzz_1e21_V_per_m2": -1.29, "asymmetry": 0.19, "Vzz_axis": "at 43° to its shortest bond (to Se)", "isotope": "39K", "quadrupole_coupling_size_MHz": 1.88, "highest_NQR_line_MHz": 0.946}, "K2": {"Vzz_1e21_V_per_m2": -1.21, "asymmetry": 0.03, "Vzz_axis": "at 40° to its shortest bond (to Se)", "isotope": "39K", "quadrupole_coupling_size_MHz": 1.77, "highest_NQR_line_MHz": 0.884}, "Pa": {"Vzz_1e21_V_per_m2": null}, "Pu": {"Vzz_1e21_V_per_m2": null}, "Se1": {"Vzz_1e21_V_per_m2": 0.73, "asymmetry": 0.83}, "Se2": {"Vzz_1e21_V_per_m2": -0.8, "asymmetry": 0.33}}}, "ground_state": {"method": "r²SCAN+rVV10", "program": "dft", "energy_above_hull_meV_per_atom": 0, "magnetic_order": "ferromagnetic", "kind_of_order_is_decided_in_this_method": false}, "notes_on_the_results": {"notes": ["In 10²¹ V/m², Vzz comes out as +5.53 (asymmetry 0.40) at Pa and +9.93 (asymmetry 0.75) at Pu. That isn't given as a value, since the f shell may be partly filled, and this calculation can't be relied on for which of its orbitals are filled.", "At Se1 and Se2, a coarser mesh of k-points may change the gradient by up to a quarter, or by 0.04 × 10²¹ V/m² where it is small.", "Where the asymmetry is near 1, Vzz's sign and axis say little.", "The remaining notes are on the crystal's structure and ground state.", "The magnetic order is undecided, since the lowest states are too close to rank with confidence.", "The magnetic order is in doubt, since the runs that ranked the orders may have filled the orbitals differently.", "The ground state's Fermi level lies less than 0.1 eV above a gap of about 0.3 eV, with 1 electron between them for every 12 atoms. r²SCAN puts the filled 5f levels of protactinium and plutonium too high and the empty ones too low, which can close a gap, and then makes its magnetic order unreliable."]}, "run_times": {"this_property": ["r²SCAN+rVV10 single point with electric field gradients (12 atoms, 525 k-points, spin-polarised): 11 min on 32 vCPUs (Intel Xeon).", "r²SCAN+rVV10 single point with electric field gradients (12 atoms, 294 k-points, spin-polarised): 11 min on 16 vCPUs (Intel Xeon).", "Together these used 8.9 vCPU-hours."]}}